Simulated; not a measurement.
{"formula": "Ti3TlC", "space_group": "Pm-3m", "property": "a calculation that gave no result", "of": {"calculation": "the spins' linear response", "settings": {"transition": "Néel", "functional": "r2SCAN"}}, "method": {"name": "the spins' linear response, for the crystal as relaxed in r²SCAN", "program": "dft"}, "caution": "The crystal's structure or ground state is in some doubt; see the notes after the results.", "structure": {"cell": {"a": 4.242}, "sites": [["Ti", "3c", 0, 0.5, 0.5], ["Tl", "1a", 0, 0, 0], ["C", "1b", 0.5, 0.5, 0.5]], "relaxed_in": "r²SCAN", "starting_structure": "a calculated one from the Materials Project"}, "ground_state": {"method": "r²SCAN", "program": "dft", "energy_above_hull_meV_per_atom": 15, "magnetic_order": "antiferromagnetic"}, "notes_on_the_results": {"notes": ["The calculation in r²SCAN gave no ordering temperature. The response couldn't be completed, as happens where a moment dies on the finer mesh or the state is unstable, so there are no values.", "The remaining notes are on the crystal's structure and ground state.", "DFT often gives a metal weak moments that the real one lacks, so this one's may not be real."]}, "run_times": {"this_calculation": ["r²SCAN single point (10 atoms, 100 k-points, spin-polarised, light settings): 11 s on 4 vCPUs (AMD EPYC).", "r²SCAN single point with exchange couplings, stopped by an error (10 atoms, 576 k-points, spin-polarised): 1.9 min on 16 vCPUs (AMD EPYC).", "Together these used 31 vCPU-minutes."]}}